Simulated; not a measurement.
{"formula": "Tl4Y3PuSe8", "space_group": "R-3m", "property": "band gap", "method": {"name": "HSE06, without phonons or spin–orbit coupling", "program": "dft", "known_error": "We have no test on such magnets, and in our tests on four magnetic dioxides of actinides HSE06 missed the measured gap by 0.3 eV on average."}, "notes": ["Spin–orbit coupling, which is left out, splits a partly filled f shell, and may change this gap markedly.", "The remaining notes are on the crystal's structure and ground state.", "A partly filled 5f shell has several states in r²SCAN, and a calculation can end in one that is up to 0.1 eV per atom above the lowest, with another gap and another ranking of the magnetic orders.", "r²SCAN puts the filled 5f levels of plutonium too high and the empty ones too low, so the real gap may be much wider than r²SCAN's.", "r²SCAN+rVV10 can choose the wrong magnetic order, or give one to a crystal that really has none."], "caution": "The crystal's structure or ground state is in some doubt; see the notes after the results.", "structure": {"cell": {"a": 8.341, "c": 23.008}, "sites": [["Tl", "3a", 0, 0, 0], ["Tl", "9e", 0.5, 0, 0], ["Y", "9d", 0.5, 0, 0.5], ["Pu", "3b", 0, 0, 0.5], ["Se", "6c", 0, 0, 0.2354], ["Se", "18h", 0.1643, 0.8357, 0.0976]], "relaxed_in": "r²SCAN+rVV10", "starting_structure": "a calculated one from the Alexandria database"}, "values": {"band_gap_eV": 1.84, "gap_type": null, "least_direct_gap_eV": null, "band_gap_with_spin_orbit_eV": null}, "ground_state": {"method": "r²SCAN+rVV10", "program": "dft", "energy_above_hull_meV_per_atom": 0, "band_gap_eV": 0.93, "band_gap_with_spin_orbit_eV": 0.81, "magnetic_order": "antiferromagnetic"}, "notes_on_the_results": {"notes": ["Whether the gap is direct is left open, since the calculated cell, of 32 atoms, is nearly 8 copies of a smaller one, whose bands it folds together.", "HSE06 with spin–orbit coupling isn't set up here for magnets. The change that the coupling makes in r²SCAN+rVV10 would leave a gap of 1.73 eV, but what it does to this partly filled shell there needn't hold in HSE06.", "The remaining notes are on the crystal's structure and ground state.", "The ground state's moments on plutonium are the spins alone, without the orbital moments that spin–orbit coupling brings. The real moments on plutonium, and their order, may be quite different, or they may vanish.", "The ground state's band edges weren't searched for again with spin–orbit coupling, so its gap with that may be too wide."]}, "run_times": {"this_property": ["HSE06 single point with band energies, 2 runs (32 atoms, 9 k-points, bands at 6 k-points, spin-polarised): 21 min to 2.3 h each on 32 vCPUs (Intel Xeon).", "PBEsol+U single point, 2 runs (32 atoms, 3 k-points, spin-polarised): 57 s to 2.0 min each on 4 vCPUs (Intel Xeon).", "PBEsol+U search for the lowest filling of the orbitals (32 atoms, 3 k-points, spin-polarised, light settings): 13 min on 4 vCPUs (Intel Xeon).", "Together these used 86 vCPU-hours."]}}